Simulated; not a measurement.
{"property": "how strain changes a point defect's energies", "host": "C54 TiSi2", "formula": "TiSi2", "defect": "Ni on a site of Ti", "symbol": "Ni_Ti", "method": "Plane-wave PAW DFT, in a supercell of 96 sites with 4×4×4 k-points, Methfessel–Paxton smearing of 0.2 eV and the defect's own symmetry, at 0 K and without vibrations, dispersion or spin–orbit coupling. It started on that site and was rattled and relaxed, and no other site was searched. PBEsol relaxed the atoms to 0.005 eV/Å without strain, and to 0.01 at each strain of the series. r²SCAN and RPBE each moved the atoms again, without strain. Each method has its own lattice and elastic constants, and its cutoff's middle is 390 eV in PBEsol, 570 eV in r²SCAN and 390 eV in RPBE. Each relaxed cell was searched for lower electronic states of that symmetry. A strained one starts from the unstrained structure and magnetic order, so another form may come lower under strain. Dipoles come from the stress less the perfect supercell's, averaged over the defect's own symmetry.", "known_error": "On about 4×4×4 k-points the main method (PBEsol, or RPBE in Fe, Co and Ni) missed 63 measured volumes of solutes and vacancies in elemental metals by just over 25% of their mean size on average, with every clear sign right, which narrowly fails a mark that was set beforehand. It was worst in iron and for both vacancies that were checked, whose contractions came out about twice the measured ones. No compound was checked. The series' departures from straight lines depend on the k-mesh, and are unsure.", "definitions": "Strain and stress are positive in tension. The conventional cell's a lies along x and its b in the plane of x and y, and tensors are listed as xx, yy, zz, yz, xz and xy. The elastic dipole is minus the formation energy's slope in the strain, with the atoms' chemical potentials fixed. The relaxation volume is that energy's slope in the pressure, where 1 Å³ is 6.24 meV/GPa. It's the crystal's change of volume at a fixed number of sites. An atom's listed neighbours are only its nearest, and may leave out bonds that are over about a tenth longer. Under biaxial strain the crystal is a film on the named plane with a free face, and under uniaxial stress a bar along the named direction with free sides, both by linear elasticity.", "notes": ["In this host the slopes under biaxial strain or uniaxial stress may depend on the k-mesh. In three of eight repeats on a finer k-mesh in non-cubic metals, a single defect's slope under biaxial strain or uniaxial stress moved by 12 to 17%, while its volume held."], "host_crystal": {"space_group": "Fddd", "a_b_c_Å": {"PBEsol": [4.761, 8.179, 8.499], "r²SCAN": [4.779, 8.228, 8.52], "RPBE": [4.836, 8.321, 8.611]}, "volume_per_atom_Å3": {"PBEsol": 13.79, "r²SCAN": 13.96, "RPBE": 14.44}, "bulk_modulus_GPa": {"PBEsol": 151, "r²SCAN": 147, "RPBE": 133}, "elastic_constants_in_PBEsol_GPa": {"C11": 336, "C12": 31, "C13": 87, "C22": 338, "C23": 27, "C33": 428, "C44": 76, "C55": 111, "C66": 124}}, "structure_in_PBEsol": {"point_group_within_0.04_Å": "222", "in_words": "One Ni has 4 Si at 2.49 Å and 4 Si at 2.78 Å, and lies on a site of Ti, which in the perfect crystal has 10 neighbours at a mean 2.66 Å.", "nearest_atoms_Å": ["Ni 0.00 0.00 0.00", "Si -1.16 0.72 -2.08", "Si 1.16 0.72 2.08", "Si -1.16 -0.72 2.08", "Si 1.16 -0.72 -2.08", "Si -2.42 -1.38 -0.03", "Si -2.42 1.38 0.03", "Si 2.42 -1.38 0.03", "Si 2.42 1.38 -0.03"]}, "Bader_charges_and_volumes_in_PBEsol": "Ni -0.24 e and 13.1 Å³; the perfect host's Si -0.54 e and 15.6 Å³; the perfect host's Ti +1.08 e and 10.2 Å³", "elastic_dipole_eV": {"PBEsol": [-7.0, -3.3, -4.1, 0.0, 0.0, 0.0], "r²SCAN": [-7.6, -2.5, -4.6, 0.0, 0.0, 0.0], "RPBE": [-6.3, -2.0, -3.8, 0.0, 0.0, 0.0]}, "relaxation_volume_Å3": {"PBEsol": -5.1, "r²SCAN": -5.3, "RPBE": -4.7}, "slopes_of_the_formation_energy": {"meV_per_%_of_biaxial_strain": {"(0 0 1)": {"PBEsol": 92, "r²SCAN": 90, "RPBE": 73}}, "meV_per_%_of_strain_under_uniaxial_stress": {"[1 0 0]": {"PBEsol": 59, "r²SCAN": 66, "RPBE": 54}}}, "agreement_of_the_methods": "Each of the defect's volumes and slopes has 3 methods. Of the 3 that aren't close to zero, they agree on every sign, and their range is a median 19% of the largest size.", "series_in_PBEsol": {"hydrostatic_pressure": {"volume_change_%": [-1.5, 0.0, 1.5], "pressure_GPa": [2.35, 0.0, -2.19], "defect": {"change_in_formation_energy_meV": [-75, 0, 69], "mean_distance_from_Ni_to_its_8_nearest_Si_Å": [2.623, 2.637, 2.651]}}, "biaxial_strain_on_(0 0 1)": {"strain_%": [-2.0, -1.0, 0.0, 1.0, 2.0], "stress_GPa": [-7.89, -3.73, 0.0, 3.33, 6.28], "volume_change_per_unit_strain": 1.73, "defect": {"change_in_formation_energy_meV": [-246, -108, 0, 77, 128], "mean_distance_from_Ni_to_its_8_nearest_Si_Å": [2.6, 2.618, 2.637, 2.657, 2.677]}}, "uniaxial_stress_along_[1 0 0]": {"strain_%": [-1.0, 0.0, 1.0], "stress_GPa": [-3.27, 0.0, 3.06], "volume_change_per_unit_strain": 0.73, "defect": {"change_in_formation_energy_meV": [-66, 0, 53], "mean_distance_from_Ni_to_its_8_nearest_Si_Å": [2.621, 2.637, 2.653]}}}, "run_times": ["PBEsol relaxation, in the DFT code (96 atoms): 25 s on 32 vCPUs (Intel Xeon).", "PBEsol relaxation and search for lower states of the perfect supercell, in the DFT code (96 atoms): 91 s on 32 vCPUs (AMD EPYC).", "PBEsol relaxation and search for lower states, in the DFT code (96 atoms): 212 s on 32 vCPUs (Intel Xeon).", "PBEsol relaxations and searches for lower states under strain of the perfect supercell, in the DFT code, 3 runs (96 atoms): 197 to 378 s each on 32 vCPUs (AMD EPYC).", "PBEsol relaxations and searches for lower states under strain, in the DFT code, 3 runs (96 atoms): 258 to 876 s each on 32 vCPUs (AMD EPYC, Intel Xeon).", "r²SCAN relaxation and search for lower states of the perfect supercell, in the DFT code (96 atoms): 141 s on 32 vCPUs (AMD EPYC).", "r²SCAN relaxation and search for lower states, in the DFT code (96 atoms): 340 s on 32 vCPUs (Intel Xeon).", "RPBE relaxation and search for lower states of the perfect supercell, in the DFT code (96 atoms): 89 s on 32 vCPUs (AMD EPYC).", "RPBE relaxation and search for lower states, in the DFT code (96 atoms): 210 s on 32 vCPUs (Intel Xeon)."]}